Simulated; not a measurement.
{"material": "Ir(001) on BaWO₄(001) (scheelite structure)", "family": "metal films on oxides and halides", "design": {"metal": "Ir(001)", "substrate": "BaWO4(001)"}, "interface": "Ir(001) on BaWO₄(001) (scheelite structure)", "metal_structure": "fcc", "model": "A clean film on a clean face, at 0 K. It is strained to a common cell with at least six of its atoms to a layer, and never to a smaller one or a multiple of that, even where the two lattices match, so it usually meets the face at many different sites. The work of adhesion is the work to part them, or twice the metal's surface energy if that is less. The contact angle follows from it by the Young–Dupré equation.", "method": "r²SCAN+rVV10 with PAW at 450 eV, in the DFT code. The learned potential PET-MAD searched for the face's reconstruction and the film's placing, and DFT relaxed the lowest that it found, with the ceramic's lower half held and the film's outer layers rigid. There is no dipole correction. Each material's crystal and surface energy, and an insulator's band edges, were calculated once beforehand, and aren't among this design's timed runs.", "check_against_measurements": {"summary": "The work of adhesion was compared with published wetting, mostly read at second hand (Harding 1970, Ogino 1973, Li 1992, Gladkikh 2015, and others). Nearly all is of liquid drops, whose works were divided by 0.78, the median ratio of the liquids' measured tensions to the calculated surface energies. On 46 pairs, changes were 0.73 J/m² off, against 0.84 for predicting none, but changes of substrate alone were no better than predicting none, and Fe, Co and Ni on silica came out about 1 J/m² too low. So the least change is supported only for a change of metal. A single contact angle, fitted to all pairs, does better, at 0.60. Pairs that reacted in the laboratory were left out, though some are allowed here, such as Ti on MgO. The angle was not scored, and the height and the barrier are unchecked. Three pairs that were found later, on Y₂O₃ and BaTiO₃, were missed by 0.4 to 0.6 J/m², and leave those figures nearly as they are. Only 16 of the listed crystals were compared, so the rest are unchecked, as are films of Sb, Bi and compounds.", "properties": {"work of adhesion": {"bar": "missed, with an error in a change of 0.73 J/m² where at most 0.45 was allowed, and 73% of signs right where 80% were needed", "least_change_taken_as_resolved": "0.8 J/m²"}}, "failed": {"a work of adhesion's change between two substrates": "an error in a change of 0.68 J/m², against a bar of 0.45 and 0.60 for predicting no change"}}, "warnings": ["There is no Hubbard U, and no spin unless the metal is a magnet, so electrons that pass to the oxide's cations are poorly described."], "work_of_adhesion_J_per_m2": 1.0, "work_to_part_J_per_m2": 1.0, "work_to_part_before_sides_relax_J_per_m2": 1.63, "work_to_part_by_PET_MAD_J_per_m2": 0.44, "given_back_as_sides_relax_J_per_m2": {"film": 0.1, "ceramic": 0.53}, "contact_angle_degrees": 136, "metal_surface_energy_J_per_m2": 3.55, "ceramic_surface_energy_mean_of_both_faces_J_per_m2": 0.58, "first_layer_above_highest_ceramic_atom_angstrom": 2.06, "first_layer_to_nearest_ceramic_atom": {"Ir–O": {"least_angstrom": 2.07, "mean_angstrom": 2.74, "film_atoms": 9, "film_atoms_near_the_least": 4, "near_means_within_angstrom": 0.35}, "Ir–Ba": {"least_angstrom": 3.09, "mean_angstrom": 3.71, "film_atoms": 9, "film_atoms_near_the_least": 3, "near_means_within_angstrom": 0.35}, "Ir–W": {"least_angstrom": 2.92, "mean_angstrom": 3.74, "film_atoms": 9, "film_atoms_near_the_least": 2, "near_means_within_angstrom": 0.35}}, "in_the_top_angstrom_of_a_cell_of_the_bare_face": "2 O and 1 Ba", "area_angstrom2": 63.1, "film_principal_strains": [-0.0238, -0.0238], "angle_as_laid_between_film_shortest_in_plane_bond_and_face_shortest_repeat_degrees": 45.0, "k_mesh": [3, 3, 1], "electron_barrier_with_HSE06_edges_eV": 2.31, "ceramic_HSE06_gap_on_its_mesh_eV": 6.33, "barrier_range_over_the_middle_atoms_eV": 0.46, "barrier_definition": "The bulk's HSE06 conduction edge, lined up on the electrostatic potential at the slab's middle atoms, less the slab's r²SCAN+rVV10 Fermi level. The range is the span of those atoms' line-ups. That span is between single sites of a thin, relaxed slab, and isn't the mean's error. In 173 test designs the innermost atoms alone moved the mean by at most about 0.25 eV.", "bulk_HSE06_and_r2SCAN_edges_seconds_on_16_CPUs": 168, "crystals": ["BaWO₄ is indexed in I41/a, with a = 5.615 Å, c = 12.570 Å, as DFT relaxed it. It started from the Materials Project's entry mp-19048, which PET-MAD relaxed first."], "structure_relaxed_by_PET_MAD": {"cell_angstrom": [[5.615, 5.615, 0.0], [-5.615, 5.615, 0.0], [0.0, 0.0, 30.274]], "elements": ["O", "O", "O", "O", "Ba", "Ba", "W", "W", "O", "O", "O", "O", "O", "O", "O", "O", "Ba", "Ba", "W", "W", "O", "O", "O", "O", "O", "O", "O", "O", "Ba", "Ba", "W", "W", "O", "O", "O", "O", "O", "O", "O", "O", "Ba", "Ba", "W", "W", "O", "O", "O", "O", "Ir", "Ir", "Ir", "Ir", "Ir", "Ir", "Ir", "Ir", "Ir", "Ir", "Ir", "Ir", "Ir", "Ir", "Ir", "Ir", "Ir", "Ir", "Ir", "Ir", "Ir", "Ir", "Ir", "Ir", "Ir", "Ir", "Ir", "Ir", "Ir", "Ir", "Ir", "Ir", "Ir", "Ir", "Ir", "Ir"], "positions_angstrom": [[-0.798, 7.224, 5.5], [-0.798, 1.609, 5.5], [0.796, 4.017, 5.501], [0.796, 9.631, 5.501], [-2.804, 5.615, 6.404], [2.811, 5.615, 6.404], [0.002, 2.81, 6.517], [0.002, 8.425, 6.517], [-1.294, 9.251, 7.463], [-1.294, 3.636, 7.463], [1.304, 1.982, 7.453], [1.304, 7.596, 7.453], [-1.289, 6.356, 8.534], [4.326, 6.356, 8.534], [1.295, 4.875, 8.536], [-4.32, 4.875, 8.536], [-2.807, 8.421, 9.549], [2.808, 8.421, 9.549], [-5.613, 5.614, 9.524], [0.001, 5.614, 9.524], [0.719, 1.291, 10.527], [0.719, 6.906, 10.527], [-0.719, 9.938, 10.527], [-0.719, 4.324, 10.527], [2.089, 4.331, 11.679], [-3.502, 4.235, 11.849], [-2.115, 6.809, 11.98], [3.542, 6.937, 11.692], [0.013, 2.836, 12.675], [-0.098, 8.465, 12.72], [-2.922, 5.533, 12.912], [2.763, 5.66, 12.651], [-4.318, 6.298, 13.681], [1.41, 6.33, 13.617], [3.99, 4.906, 13.689], [-1.726, 4.82, 14.094], [1.224, 3.118, 15.222], [1.461, 9.392, 14.826], [-1.542, 8.091, 15.456], [-1.642, 2.087, 14.676], [-5.89, 5.643, 15.908], [0.272, 5.809, 15.954], [2.564, 2.794, 16.352], [-2.654, 3.196, 15.632], [2.748, 4.627, 16.823], [-1.722, 4.244, 16.786], [-3.558, 6.705, 16.956], [2.263, 7.692, 16.847], [4.089, 9.837, 18.916], [5.861, 7.919, 19.027], [2.15, 11.706, 18.921], [2.147, 7.918, 18.949], [4.088, 6.067, 19.073], [0.261, 9.818, 19.039], [5.917, 11.719, 19.082], [7.756, 9.736, 18.736], [4.109, 13.565, 19.006], [4.023, 11.683, 20.897], [5.949, 9.823, 20.855], [7.802, 7.976, 20.857], [2.194, 9.84, 20.835], [4.032, 7.978, 20.898], [5.942, 6.081, 20.922], [0.343, 7.957, 20.939], [2.19, 6.076, 20.911], [4.035, 4.202, 20.923], [4.053, 9.822, 22.857], [5.925, 7.95, 22.857], [2.182, 11.694, 22.857], [2.182, 7.95, 22.857], [4.053, 6.079, 22.857], [0.31, 9.822, 22.857], [5.925, 11.694, 22.857], [7.796, 9.822, 22.857], [4.053, 13.565, 22.857], [4.053, 11.693, 24.774], [5.925, 9.822, 24.774], [7.796, 7.95, 24.774], [2.182, 9.822, 24.774], [4.053, 7.95, 24.774], [5.925, 6.079, 24.774], [0.31, 7.95, 24.774], [2.182, 6.079, 24.774], [4.053, 4.207, 24.774]]}, "structure_relaxed_by_DFT": {"cell_angstrom": [[5.615, 5.615, 0.0], [-5.615, 5.615, 0.0], [0.0, 0.0, 30.274]], "elements": ["O", "O", "O", "O", "Ba", "Ba", "W", "W", "O", "O", "O", "O", "O", "O", "O", "O", "Ba", "Ba", "W", "W", "O", "O", "O", "O", "O", "O", "O", "O", "Ba", "Ba", "W", "W", "O", "O", "O", "O", "O", "O", "O", "O", "Ba", "Ba", "W", "W", "O", "O", "O", "O", "Ir", "Ir", "Ir", "Ir", "Ir", "Ir", "Ir", "Ir", "Ir", "Ir", "Ir", "Ir", "Ir", "Ir", "Ir", "Ir", "Ir", "Ir", "Ir", "Ir", "Ir", "Ir", "Ir", "Ir", "Ir", "Ir", "Ir", "Ir", "Ir", "Ir", "Ir", "Ir", "Ir", "Ir", "Ir", "Ir"], "positions_angstrom": [[-0.798, 7.224, 5.5], [-0.798, 1.609, 5.5], [0.796, 4.017, 5.501], [0.796, 9.631, 5.501], [-2.804, 5.615, 6.404], [2.811, 5.615, 6.404], [0.002, 2.81, 6.517], [0.002, 8.425, 6.517], [-1.294, 9.251, 7.463], [-1.294, 3.636, 7.463], [1.304, 1.982, 7.453], [1.304, 7.596, 7.453], [-1.289, 6.356, 8.534], [4.326, 6.356, 8.534], [1.295, 4.875, 8.536], [-4.32, 4.875, 8.536], [-2.807, 8.421, 9.549], [2.808, 8.421, 9.549], [-5.613, 5.614, 9.524], [0.001, 5.614, 9.524], [0.719, 1.291, 10.527], [0.719, 6.906, 10.527], [-0.719, 9.938, 10.527], [-0.719, 4.324, 10.527], [2.101, 4.349, 11.635], [-3.526, 4.239, 11.768], [-2.113, 6.812, 11.857], [3.569, 6.937, 11.631], [0.041, 2.847, 12.676], [-0.112, 8.454, 12.733], [-2.907, 5.538, 12.813], [2.785, 5.675, 12.609], [-4.28, 6.306, 13.623], [1.431, 6.34, 13.575], [4.005, 4.919, 13.65], [-1.687, 4.837, 13.962], [1.225, 3.091, 15.183], [1.483, 9.392, 14.755], [-1.535, 8.039, 15.249], [-1.654, 2.082, 14.566], [-5.84, 5.671, 15.83], [0.293, 5.737, 15.884], [2.634, 2.746, 16.236], [-2.664, 3.147, 15.575], [2.78, 4.556, 16.757], [-1.711, 4.224, 16.671], [-3.478, 6.651, 16.806], [2.26, 7.588, 16.733], [4.05, 9.821, 18.799], [5.877, 7.955, 18.904], [2.142, 11.704, 18.799], [2.134, 7.933, 18.833], [4.073, 6.088, 18.945], [0.274, 9.818, 18.899], [5.9, 11.704, 18.956], [7.777, 9.8, 18.735], [4.062, 13.573, 18.882], [4.013, 11.691, 20.742], [5.92, 9.827, 20.732], [7.792, 7.977, 20.736], [2.179, 9.837, 20.714], [4.027, 7.971, 20.752], [5.927, 6.088, 20.753], [0.303, 7.954, 20.768], [2.171, 6.077, 20.765], [4.035, 4.204, 20.765], [4.037, 9.825, 22.728], [5.909, 7.953, 22.728], [2.165, 11.697, 22.728], [2.165, 7.953, 22.728], [4.037, 6.082, 22.728], [0.294, 9.825, 22.728], [5.909, 11.697, 22.728], [7.78, 9.825, 22.728], [4.037, 13.568, 22.728], [4.037, 11.696, 24.645], [5.909, 9.825, 24.645], [7.78, 7.953, 24.645], [2.165, 9.825, 24.645], [4.037, 7.953, 24.645], [5.909, 6.082, 24.645], [0.294, 7.953, 24.645], [2.165, 6.082, 24.645], [4.037, 4.21, 24.645]]}, "run_times": ["search of a film's placings with PET-MAD (84 atoms): 115 s on 16 vCPUs (AMD EPYC).", "r²SCAN+rVV10 relaxation of a slab, 5 runs (36 to 84 atoms): 55 to 294 s each on 16 vCPUs (AMD EPYC, Intel Xeon).", "r²SCAN+rVV10 levels of a slab (84 atoms): 84 s on 16 vCPUs (Intel Xeon)."]}